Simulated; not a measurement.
{"formula": "CuSbF7", "space_group": "Imma", "property": "Mössbauer parameters", "of": {"nucleus": "121Sb"}, "method": {"name": "r²SCAN", "program": "dft", "known_error": "In our tests its isomer shifts missed 16 measured ones by 0.5 mm/s on average, and its quadrupole couplings missed 83 measured ones of various elements, three of them Sb's, by 10% in the median."}, "notes": ["The parameters are for atoms at rest. Velocities are for the γ ray of 37.13 keV. They are calculated without the U, on the structure and in the magnetic order that r²SCAN+U gave. The coupling is eQVzz, for the ground level's tabulated quadrupole moment Q of −543 mb (Stone, IAEA, INDC(NDS)-0833, 2021).", "The hyperfine field rests on the calculated magnetic order, leaves out its orbital and dipolar parts, and isn't given as a value. At Sb in Pd₂MnSb it was 15% too large (Phys. Rev. C 13, OSTI 7362589).", "The isomer shift is against InSb, from the density at the nucleus by a straight line that is fitted to the measured shifts of 16 sites. In our tests that line put InSb itself at +0.47 mm/s, and not at zero. How well it ranks similar crystals hasn't been tested.", "Spin–orbit coupling is left out, which can move the gradients at and beside Sb. In our tests it moved some heavy elements' by next to nothing, and Bi's in Bi₂Se₃ by over half.", "The gradients are those of the magnetic state, whose order, uneven filling of the orbitals or slight distortion can give a site a gradient or an asymmetry that the structure's symmetry forbids.", "The remaining notes are on the crystal's structure and ground state.", "In our tests on five chlorides and bromides, the gap in r²SCAN with a U was up to 1.5 eV too narrow. We have tested no fluoride, whose gap may be several eV too narrow.", "r²SCAN+U can choose the wrong magnetic order, or give one to a crystal that really has none."], "caution": "The crystal's structure or ground state is in some doubt; see the notes after the results.", "values": {"sites": {"Sb": {"isomer_shift_mm_per_s": 9.73, "quadrupole_coupling_mm_per_s": 5.51, "Vzz_1e21_V_per_m2": -12.6, "asymmetry": 0.27, "Vzz_axis": "towards a neighbouring F", "contact_hyperfine_field_T": null}}}, "structure": {"cell": {"a": 7.037, "b": 11.252, "c": 7.114}, "sites": [["Cu", "4c", 0.25, 0.25, 0.25], ["Sb", "4a", 0, 0, 0], ["F", "4e", 0, 0.25, 0.3304], ["F", "8h", 0, 0.0378, 0.7452], ["F", "16j", 0.191, 0.1181, 0.0447]], "relaxed_in": "r²SCAN+U (U = 3 eV on Cu)", "starting_structure": "a guess, made by putting other elements into another crystal's structure, and relaxing or resizing it with learned potentials"}, "ground_state": {"method": "r²SCAN+U", "program": "dft", "energy_above_hull_meV_per_atom": 0, "magnetic_order": "antiferromagnetic"}, "notes_on_the_results": {"notes": ["At Sb the calculation gives a contact hyperfine field of zero.", "By Löwdin's projections, Sb's valence shell holds 0.88 s and 1.44 p electrons, of which the p orbital along the axis of Vzz holds 0.48 electrons, and the two across it 0.48 each on average. These counts move charge from anions to cations, so they compare only between sites with like neighbours, and to about 0.03 electron. In our tests an imbalance of under 0.2 electron followed the gradient poorly. In a few test crystals an s electron was worth about −19 mm/s of shift, and a p electron +1.", "The remaining notes are on the crystal's structure and ground state.", "The electrons with a U may settle in several states, and this is the lowest that a search found in this cell."]}, "run_times": {"this_property": ["r²SCAN single point (18 atoms, 32 k-points, spin-polarised): 35 s on 4 vCPUs (AMD EPYC).", "r²SCAN single point, 2 runs (18 atoms, 128 k-points, spin-polarised): 27 to 35 s each on 16 vCPUs (AMD EPYC).", "r²SCAN single point with electric field gradients (18 atoms, 128 k-points, spin-polarised): 27 s on 16 vCPUs (AMD EPYC).", "Together these used 26 vCPU-minutes."]}}